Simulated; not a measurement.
{"formula": "C8H12Cl6N6O2Sn", "space_group": "P-1", "property": "spin–orbit splittings at the band edges", "method": {"name": "r²SCAN with spin–orbit coupling", "program": "dft", "known_error": "In our tests on 11 semiconductors with no atom heavier than tellurium, r²SCAN's split-off energies were typically 5% under the measured ones (in Carrier and Wei, arXiv:cond-mat/0403409), while its gaps are usually too narrow, and its spin splittings have had only one test against measurement (Sakano et al., arXiv:1205.3005)."}, "notes": ["The bands, and so the gap, were made self-consistent with spin–orbit coupling, with no atom moved.", "The crystal has an inversion, which with time reversal keeps every level twofold, so no band's spins are split.", "Coordinates of k are in the reciprocal axes of the conventional cell.", "The remaining notes are on the crystal's structure and ground state.", "In a crystal of molecules, the gap in r²SCAN+rVV10 was typically 35 to 45% narrower than by G₀W₀ in our tests."], "structure": {"cell": {"a": 6.862, "b": 6.942, "c": 9.144, "alpha": 100.68, "beta": 98.1, "gamma": 90.96}, "sites": [["Sn", "1a", 0, 0, 0], ["C", "2i", 0.0357, 0.664, 0.4095], ["C", "2i", 0.3309, 0.8149, 0.5616], ["C", "2i", 0.3538, 0.6043, 0.3281], ["C", "2i", 0.4459, 0.7275, 0.4619], ["O", "2i", 0.1419, 0.3715, 0.6088], ["N", "2i", 0.1326, 0.7873, 0.5343], ["N", "2i", 0.1544, 0.5805, 0.3074], ["N", "2i", 0.4548, 0.5117, 0.2265], ["H", "2i", 0.0465, 0.8461, 0.6127], ["H", "2i", 0.0795, 0.4923, 0.2129], ["H", "2i", 0.39, 0.9092, 0.6674], ["H", "2i", 0.3897, 0.419, 0.1323], ["H", "2i", 0.3958, 0.2533, 0.5173], ["H", "2i", 0.3961, 0.4694, 0.7553], ["Cl", "2i", 0.1635, 0.6906, 0.943], ["Cl", "2i", 0.1917, 0.0652, 0.2538], ["Cl", "2i", 0.2615, 0.1674, 0.9105]], "relaxed_in": "r²SCAN+rVV10", "starting_structure": "a measured one from the Crystallography Open Database"}, "values": {"r²SCAN_gap_without_the_coupling_eV": 3.19, "r²SCAN_gap_with_the_coupling_eV": 3.19, "valence_top_at": "zone-boundary point k = (0.5, 0, 0)", "conduction_bottom_at": "Γ", "valence_spin_splitting_meV": 0, "valence_spin_splitting_coefficient_α_eV_Å": 0, "conduction_spin_splitting_meV": 0, "conduction_spin_splitting_coefficient_α_eV_Å": 0}, "ground_state": {"method": "r²SCAN+rVV10", "program": "dft", "energy_above_hull_meV_per_atom": 92, "magnetic_order": "none"}, "notes_on_the_results": {"notes": ["Without the coupling, neither edge is a threefold level that lies clear of the other bands, so no split-off energy is given."]}, "run_times": {"this_property": ["r²SCAN single point, 2 runs (35 atoms): 6 s (30 k-points) and 14 s (100 k-points) on 16 vCPUs (Intel Xeon).", "r²SCAN single point with band energies, 3 runs (35 atoms, 30 k-points): from 13 s (bands at 30 k-points) to 21 s (bands at 45 k-points) on 16 vCPUs (Intel Xeon), summing to 52 s.", "r²SCAN+SOC single point with band energies (35 atoms, 30 k-points, with a search for the band edges over many further k-points): 23 s on 16 vCPUs (Intel Xeon).", "Together these used 25 vCPU-minutes."]}}